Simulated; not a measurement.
{"title": "Cr dissolved in β-Ta", "series": ["Cr in elemental metals, between the sites", "Cr in elemental metals, on the host's site", "Guests in β-Ta, between the sites", "Guests in β-Ta, on the host's site"], "method": "Plane-wave PAW DFT in our DFT code, in a neutral periodic cell of the ideal crystal, of fixed size, at 0 K, with no zero-point energy or spin–orbit coupling. The learned potential PET-OMat-S 1.0 proposed starting structures, and gives none of the values. r²SCAN relaxed them with quicker settings: a 2×2×2 k-mesh, a smearing of 0.2 eV, coarser grids, larger cores for a host's late metals, and plane waves that fade out around 390 eV. r²SCAN's energies are single points at those structures, on a 5×5×5 mesh (interpolated from a coarser one) with that cutoff at 510 eV and a search for lower electronic and magnetic states, and are extrapolated from a smearing of 0.1 eV to none. PBEsol, RPBE and optB86b-vdW gave single points on the coarse mesh, with spin only where r²SCAN has moments and with those structures stretched to each one's own lattice, and take r²SCAN's correction for the mesh. Tantalum has 13 valence electrons.", "definitions": "A solution energy is that of putting one guest atom in the crystal, and is positive where that costs energy. The guest comes from body-centred cubic Cr, begun antiferromagnetic, whose atoms' moments, in μB, are 2.5 in r²SCAN, 0.0 in PBEsol, 1.4 in RPBE and 0.8 in optB86b-vdW. A removed host atom joins the host. A relaxation volume is by how much the defect would swell the crystal at a fixed shape (which the bulk modulus also assumes), from the cell's pressure. The strain energy is roughly what that swelling would take off the solution energy, and hasn't been taken off. A route's highest saddle includes the making of any vacancy, and so is its activation energy in equilibrium, along its easiest direction. Routes and sites that aren't listed aren't compared, and may be lower.", "known_errors": "These solution energies haven't been checked against measurements. Fast diffusers' activation energies in Ti and Zr were on average 24% off the measured ones. That misses our mark for the values. In tests, a final mesh 1.6 times as dense moved 9 solution energies by 0.03 eV on average (0.9% of their size, and 0.06 eV at most). Cells of twice the size moved 15 solution energies by 0.05 eV on average (1.4% of their size, and 0.19 eV at most). VASP in our DFT code's place moved 9 solution energies by 0.01 eV on average (0.3% of their size, and 0.03 eV at most).", "host": {"name": "β-Ta", "structure": "σ type (the β phase)", "space_group": "P4_2/mnm (136)", "r²SCAN lattice constants, Å": [10.209, 10.209, 5.304], "r²SCAN bulk modulus, GPa": 203, "supercell": "120 sites, at least 14.44 Å from their images"}, "sites": {"on the Ta site": {"solution energy, eV": {"r²SCAN": 0.36, "PBEsol": 0.09, "RPBE": 0.09, "optB86b-vdW": 0.1}, "agreement": "r²SCAN, PBEsol, RPBE and optB86b-vdW put it from 0.09 to 0.36 eV, a spread of 75% of r²SCAN's value.", "in r²SCAN": {"guest's nearest atoms' distances, Å": {"Ta": [2.68, 2.68, 2.68, 2.68, 2.9, 2.9, 2.9, 2.9, 3.02, 3.02, 3.02, 3.02]}, "guest's Bader charge, e": -0.29, "guest's Bader volume, Å³": 14.4, "guest's moment, μB": 1.53, "relaxation volume, Å³": -6.4, "guest's moment in the other methods, μB": {"PBEsol": 0.0, "RPBE": 0.0, "optB86b-vdW": 0.0}, "those distances in the perfect crystal, Å": {"Ta": [2.75, 2.75, 2.75, 2.75, 2.93, 2.93, 2.93, 2.93, 3.05, 3.05, 3.05, 3.05]}, "guest's distance from the site, Å": 0.0, "largest move of a host atom, Å": 0.07, "strain energy of the fixed cell, eV": 0.01, "atoms around the guest (x y z from it, Å)": "Ta 0.67 -2.59 0.00; Ta -0.67 2.59 0.00; Ta -2.60 0.67 0.00; Ta 2.60 -0.67 0.00; Ta -1.82 -1.82 -1.33; Ta 1.82 1.82 -1.33; Ta 1.82 1.82 1.33; Ta -1.82 -1.82 1.33; Ta 1.06 -1.06 2.62; Ta -1.06 1.06 2.62; Ta 1.06 -1.06 -2.62; Ta -1.06 1.06 -2.63", "each Wyckoff site's energy over the lowest, with the quicker settings, eV": [["2a", 0.0], ["4f", 1.04], ["8i", 0.54], ["8i", 0.04], ["8j", 0.57]]}}, "added, as an interstitial": {"solution energy, eV": {"r²SCAN": 2.75, "PBEsol": 2.41, "RPBE": 2.46, "optB86b-vdW": 2.34}, "agreement": "r²SCAN, PBEsol, RPBE and optB86b-vdW put it from 2.34 to 2.75 eV, a spread of 15% of r²SCAN's value.", "in r²SCAN": {"form": "The guest lies off the sites, 1.66 Å from the nearest.", "guest's nearest atoms' distances, Å": {"Ta": [2.16, 2.37, 2.37, 2.47, 2.47]}, "guest's Bader charge, e": -0.8, "guest's Bader volume, Å³": 14.0, "guest's moment, μB": 0.0, "relaxation volume, Å³": 13.8, "atoms around the guest (x y z from it, Å)": "Ta 1.53 -1.53 -0.01; Ta -1.30 1.31 1.49; Ta -1.29 1.31 -1.50; Ta -1.52 -1.95 -0.01; Ta 1.94 1.53 -0.01; Ta -0.40 -1.53 2.59; Ta 1.54 0.41 2.59; Ta -0.40 -1.53 -2.60; Ta 1.54 0.41 -2.60", "strain energy of the fixed cell, eV": 0.05}}}, "compared": {"lowest of these sites": {"r²SCAN": "Ta site", "PBEsol": "Ta site", "RPBE": "Ta site", "optB86b-vdW": "Ta site"}, "each route's highest saddle over the guest on its lowest site, eV": {"as an interstitial": {"r²SCAN": 3.65, "PBEsol": 3.57, "RPBE": 3.52, "optB86b-vdW": 3.49}}}, "run_times": ["r²SCAN relaxation of the perfect supercell, in our DFT code (120 atoms): 214 s on 16 vCPUs (AMD EPYC).", "r²SCAN single points at the full cutoff, on the fine mesh with a search for lower electronic states, and on the coarse mesh, in our DFT code (120 atoms): 2,134 s on 16 vCPUs (AMD EPYC).", "single points in PBEsol, RPBE, optB86b-vdW, in our DFT code (120 atoms): 274 s on 8 vCPUs (AMD EPYC).", "relaxations of a reference crystal or molecule in each functional, in our DFT code, 6 runs (1 to 30 atoms): 5 to 160 s each on 8 vCPUs (AMD EPYC).", "a search for single sites' forms with the learned potential PET-OMat-S 1.0, which only proposes structures (120 atoms): 262 s on 4 vCPUs (AMD EPYC).", "r²SCAN relaxations of one site, in our DFT code (120 atoms): 3,310 s on 8 vCPUs (AMD EPYC 9755).", "r²SCAN single points at the full cutoff, on the fine mesh with a search for lower electronic states, and on the coarse mesh, in our DFT code, 5 runs (120 to 121 atoms): 56 to 72 s each on one H100.", "single points in PBEsol, RPBE, optB86b-vdW, in our DFT code, 2 runs (120 to 121 atoms): 33 to 40 s each on one H100.", "a search for forms and paths with the learned potential PET-OMat-S 1.0, which only proposes structures (121 atoms): 658 s on 8 vCPUs (Intel Xeon).", "a stretch of the search for the lowest path, which is many r²SCAN relaxations and elastic bands, in our DFT code (121 atoms): 1,192 s on one H100."]}